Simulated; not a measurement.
{"formula": "LaRh2Si2N", "space_group": "I4/mmm", "property": "relaxed structure and formation energy", "method": {"name": "r²SCAN", "program": "dft", "known_error": "On alloys and other crystals with few anions or none in our tests, it missed measured formation enthalpies by 0.05 eV per atom and volumes by 1.5% on average. Its competing phases and elements may have used any of our builds. Put on one zero, their energies agreed within 0.13 meV per atom in nine of ten, but about one magnetic run in fifty ended in another state."}, "notes": ["A learned potential took the relaxation's first steps, and DFT finished it. No distortion of lower symmetry was looked for, except any that an order of spins or orbitals brings, so the crystal may be unstable against one.", "The hull is built from a list of measured and predicted phases of these elements, in the same method. Most of those were relaxed by a learned potential and then loosely by DFT, which in a few left the potential's cell as it was.", "In our tests the cohesive energies of 22 transition metals missed by 0.4 eV per atom on average, and a compound carries its elements' errors in proportion.", "The states at the Fermi level are averaged over about 0.1 eV.", "The formation energy is relative to double hcp La, fcc Rh, diamond Si and N₂ molecules.", "Our list of phases has no other structure of this formula, so none was compared."], "values": {"formation_energy_eV_per_atom": -1.264, "energy_above_hull_meV_per_atom": 0, "cohesive_energy_eV_per_atom": 6.09, "band_gap_eV": 0.0, "states_at_fermi_level_per_eV_per_atom": 0.34, "unenhanced_sommerfeld_coefficient_mJ_per_K2_per_mol_of_atoms": 0.8, "density_g_per_cm3": 7.24, "volume_Å3_per_atom": 15.85, "magnetic_order": "none", "dimensions_of_bonding": 3, "is_polar": false, "nearest_neighbours_Å": {"Si–N": 1.73, "Rh–Si": 2.35, "La–N": 2.85}, "neighbours": {"La": "4 N at 2.85 Å, 8 Si at 3.33 Å, 8 Rh at 3.55 Å and 4 La at 4.03 Å", "Rh": "4 Si at 2.35 Å, 4 Rh at 2.85 Å and 4 La at 3.55 Å", "Si": "1 N at 1.73 Å and 4 Rh at 2.35 Å", "N": "2 Si at 1.73 Å (180° apart) and 4 La at 2.85 Å [NSi₂La₄ octahedron]"}, "shortest_distances_of_other_pairs_Å": {"Si–Si": 3.46}, "lowest_mixture_of_other_formulas": [{"formula": "LaRh3Si2", "space_group": "Imma", "share_of_atoms": 0.545, "formation_energy_eV_per_atom": -1.118, "structure_is_from": "the Materials Project"}, {"formula": "La3Si6N11", "space_group": "P4bm", "share_of_atoms": 0.303, "formation_energy_eV_per_atom": -1.529, "structure_is_from": "the Materials Project"}, {"formula": "LaRh2Si2", "space_group": "I4/mmm", "share_of_atoms": 0.151, "formation_energy_eV_per_atom": -1.129, "structure_is_from": "the Materials Project"}], "energy_above_that_mixture_meV_per_atom": -19}, "structure": {"cell": {"a": 4.03, "c": 11.715}, "sites": [["La", "2a", 0, 0, 0], ["Rh", "4d", 0, 0.5, 0.25], ["Si", "4e", 0, 0, 0.3525], ["N", "2b", 0, 0, 0.5]], "relaxed_in": "r²SCAN", "before_relaxation": {"source": "a calculated one, made by putting other elements into a structure from the Materials Project or the Crystallography Open Database and relaxing it with the learned potential PET-OMat", "space_group": "I4/mmm", "cell": {"a": 4.038, "c": 11.836}, "sites": [["La", "2a", 0, 0, 0], ["Rh", "4d", 0, 0.5, 0.25], ["Si", "4e", 0, 0, 0.3529], ["N", "2b", 0, 0, 0.5]]}}, "notes_on_the_results": {"notes": ["Through its 4 N, La shares edges with 4 La, and corners with 4 La (La–N–La 180°). That count leaves out Rh and Si.", "The relaxed crystal is itself among the listed phases, one from our own calculations.", "No lower state came from starting with parallel spins."]}, "run_times": {"relaxation_and_ground_state": ["r²SCAN single point, 5 runs (6 atoms): from 7 s (400 k-points, light settings) to 10 s (864 k-points) on 4 vCPUs (AMD EPYC), summing to 43 s.", "r²SCAN relaxation (6 atoms, 400 k-points, 6 steps): 14 s on 4 vCPUs (AMD EPYC).", "r²SCAN single point with band energies (6 atoms, 512 k-points, bands at 187 k-points): 14 s on 4 vCPUs (AMD EPYC).", "Together these used 4.7 vCPU-minutes."]}}